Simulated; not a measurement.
{"formula": "TlYSiS4", "space_group": "P2_1/m", "property": "refractive index and optical absorption", "method": {"name": "r²SCAN+rVV10 by independent particles, moved to HSE06's gap, without excitons, local fields, phonons or spin–orbit coupling", "program": "dft", "known_error": "In our tests on 54 crystals with direct gaps over 1.2 eV, it missed the refractive index measured below the gap by 3% on average, while Abbe numbers were about a quarter too high, and absorption near the edge was often only half the measured."}, "notes": ["If p, d or f levels of Tl form a band edge, spin–orbit coupling mixes them, which can brighten a weak or forbidden transition, though not one that parity forbids, and can shrink the spread between polarisations.", "The onsets share the error of HSE06's gap. In our tests on 150 semiconductors to which it gave 1 to 4 eV, HSE06 missed the measured gap by 0.3 eV on average, and was up to about 1 eV too narrow in ionic ones.", "Coordinates of k are in the reciprocal axes of the conventional cell.", "The remaining notes are on the crystal's structure and ground state.", "The gap in r²SCAN+rVV10 is typically 20 to 30% too narrow, by our tests.", "With spin–orbit coupling a gap in r²SCAN+rVV10 is usually too narrow, so it needn't be nearer the real one than the gap without."], "caution": "Some of these results are doubtful; see the notes after them.", "structure": {"cell": {"a": 6.346, "b": 6.502, "c": 8.579, "beta": 108.21}, "sites": [["Tl", "2e", 0.2413, 0.25, 0.4347], ["Y", "2e", 0.2679, 0.25, 0.9468], ["Si", "2e", 0.7175, 0.25, 0.8224], ["S", "2e", 0.9189, 0.25, 0.0716], ["S", "2e", 0.9105, 0.25, 0.6636], ["S", "4f", 0.5045, 0.0032, 0.2143]], "relaxed_in": "r²SCAN+rVV10", "starting_structure": "a calculated one from the Alexandria database"}, "values": {"refractive_index_at_long_wavelengths": 2.39, "electronic_permittivity": 5.72, "refractive_index_at_589_nm": 2.5, "refractive_index_at_589_nm_by_polarisation": {"nearly perpendicular to the bc plane": 2.47, "along b": 2.5, "at 10° from c": 2.54}, "birefringence_at_long_wavelengths": 0.063, "birefringence_at_589_nm": 0.073, "abbe_number": 17, "onset_of_direct_absorption_at_1_per_μm_eV": 3.8, "onset_above_band_gap_eV": 0.41, "onset_of_direct_absorption_at_10_per_μm_eV": 4.3, "direct_absorption_at_589_nm_per_μm": 0, "efficiency_of_an_ideal_solar_cell_0.5_μm_thick_by_direct_absorption_percent": 0.5}, "ground_state": {"method": "r²SCAN+rVV10", "program": "dft", "energy_above_hull_meV_per_atom": 5, "magnetic_order": "none"}, "notes_on_the_results": {"notes": ["Every transition is moved up by 0.57 eV, which makes the least direct gap 3.42 eV, as in HSE06. The band gap in HSE06 is 3.39 eV, and without phonons nothing is absorbed between the two.", "The transition across r²SCAN+rVV10's least direct gap, at a point near k = (0.08, 0, −0.07), is weak: its Kane energy 2|p|²/m is 0.05 eV, as a mean over polarisations. The first transition at that point whose mean Kane energy is 1 eV or more lies 0.95 eV higher.", "Direct absorption that is under 1 per μm, but can still matter in a thick piece, begins at the least direct gap of 3.42 eV.", "Some polarisation reaches 1 per μm at 3.73 eV, and at 4.02 eV all of them do, a spread of 0.29 eV. The first polarisation lies along b and the last at 3° from c, 90° apart.", "Up to 10 eV, the mean ε₂, smoothed by 0.1 eV, has a peak of 12 at 5.6 eV.", "Spin–orbit coupling, which is left out, narrows the least direct gap by 0.16 eV, and may move the onsets by as much.", "The remaining notes are on the crystal's structure and ground state.", "The crystal lies 5 meV per atom above another structure of this formula, one built by analogy with a form of CsDySiS₄, in space group P2_12_12_1."]}, "run_times": {"this_property": ["HSE06 single point with band energies (14 atoms, 30 k-points, bands at 8 k-points): 25 s on 16 vCPUs (Intel Xeon).", "r²SCAN+rVV10 single point with independent-particle optics (14 atoms, 60 k-points, 124 bands, k·p interpolation between the k-points): 75 s on 4 vCPUs (Intel Xeon).", "r²SCAN+rVV10 single point with independent-particle optics (14 atoms, 60 k-points, 1 k-point for the optics, 38 empty bands): 71 s on 4 vCPUs (Intel Xeon).", "Together these used 16 vCPU-minutes."]}}